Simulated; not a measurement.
{"formula": "Zr6Rh2N", "space_group": "P2_1/c", "property": "Bader charges", "method": {"name": "r²SCAN, with Bader's analysis of the density", "program": "our DFT code", "known_error": "In our tests on over 100 crystals, our DFT code's and VASP's mean charges of an element differed by 0.01 e in the median, and by about 0.3 e at most, in perchlorates, where our DFT code's match a calculation with all the electrons."}, "notes": ["Sites are numbered by element in the order of the structure's list, and are given only where an element's atoms differ by 0.05 e or more.", "A Bader charge is not an oxidation state: in a salt it's usually smaller, and in an alloy it also counts how the atoms share the space.", "Our own script averages the atoms' charges, and gives any maximum of the density on a bond between two like atoms of a non-metal or metalloid to those atoms.", "Electrons between the atoms, as in an electride, count as an atom's unless the density has a maximum there."], "values": {"mean_charges_e": {"Zr": 1.16, "Rh": -2.51, "N": -1.97}, "charges_of_unlike_sites_e": {"Zr1": 1.24, "Zr2": 1.03, "Zr3": 1.22}, "mean_basin_volumes_Å3": {"Zr": 17.6, "Rh": 27.4, "N": 12.6}}, "structure": {"cell": {"a": 5.948, "b": 6.404, "c": 10.679, "beta": 121.74}, "sites": [["Zr", "4e", 0.1115, 0.0222, 0.2416], ["Zr", "4e", 0.2328, 0.6916, 0.0555], ["Zr", "4e", 0.3676, 0.1841, 0.0579], ["Rh", "4e", 0.315, 0.0998, 0.7556], ["N", "2a", 0, 0, 0]], "relaxed_in": "r²SCAN", "starting_structure": "a calculated one from the Alexandria database"}, "ground_state": {"method": "r²SCAN", "program": "our DFT code", "energy_above_hull_meV_per_atom": 54, "magnetic_order": "none"}, "run_times": {"this_property": ["Our DFT code, r²SCAN single point with Bader charges (18 atoms, 280 k-points): 46 s on 16 vCPUs (Intel Xeon)."]}}